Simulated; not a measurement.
{"formula": "ZrSnSe3S", "space_group": "Pmn2_1", "property": "refractive index and optical absorption", "method": {"name": "r²SCAN+rVV10 by independent particles, moved to HSE06's gap, without excitons, local fields, phonons or spin–orbit coupling", "program": "dft", "known_error": "In our tests on 54 crystals with direct gaps over 1.2 eV, it missed the refractive index measured below the gap by 3% on average, while Abbe numbers were about a quarter too high, and absorption near the edge was often only half the measured."}, "notes": ["Local fields would lower the index and the absorption most for light polarised perpendicular to its layers. In our tests on four layered semiconductors, that index less the one within the layers was 0.2 to 0.6 too high, so a large birefringence may be half the real one, and a small one many times too small or of the wrong sign.", "The remaining notes are on the crystal's structure and ground state.", "With spin–orbit coupling a gap in r²SCAN+rVV10 is usually too narrow, so it needn't be nearer the real one than the gap without."], "caution": "Some of these results are doubtful; see the notes after them.", "values": {"refractive_index_at_long_wavelengths": 3.17, "electronic_permittivity": 10.0, "refractive_index_at_589_nm": 3.84, "refractive_index_at_589_nm_by_polarisation": {"along a": 4.67, "along b": 3.66, "along c": 3.07}, "birefringence_at_long_wavelengths": 0.431, "birefringence_at_589_nm": 1.598, "abbe_number": null, "onset_of_direct_absorption_at_1_per_μm_eV": 1.13, "onset_above_band_gap_eV": 0.62, "onset_of_direct_absorption_at_10_per_μm_eV": 1.7, "direct_absorption_at_589_nm_per_μm": 17, "efficiency_of_an_ideal_solar_cell_0.5_μm_thick_by_direct_absorption_percent": 9.7}, "structure": {"cell": {"a": 3.763, "b": 6.657, "c": 12.329}, "sites": [["Zr", "2a", 0, 0.0911, 0], ["Sn", "2a", 0, 0.4014, 0.4752], ["Se", "2a", 0, 0.0628, 0.3603], ["Se", "2a", 0, 0.4161, 0.8579], ["Se", "2a", 0, 0.7376, 0.1124], ["S", "2a", 0, 0.7494, 0.6035]], "relaxed_in": "r²SCAN+rVV10", "starting_structure": "a calculated one from the Open Quantum Materials Database"}, "ground_state": {"method": "r²SCAN+rVV10", "program": "dft", "energy_above_hull_meV_per_atom": 74, "magnetic_order": "none"}, "notes_on_the_results": {"notes": ["Every transition is moved up by 0.39 eV, which makes the least direct gap 0.94 eV, as in HSE06. The band gap in HSE06 is 0.51 eV, and without phonons nothing is absorbed between the two.", "The transition across r²SCAN+rVV10's least direct gap, at Γ, is weak: its Kane energy 2|p|²/m is 0.26 eV, as a mean over polarisations (0.79 along a, 0.00 along b and 0.00 along c). The first transition at that point whose mean Kane energy is 1 eV or more lies 0.18 eV higher.", "Some polarisation reaches 1 per μm at 1.02 eV, and at 1.34 eV all of them do, a spread of 0.32 eV. By axis, it is first reached at 1.34 eV along a, 1.13 eV along b and 1.02 eV along c.", "Up to 8 eV, the mean ε₂, smoothed by 0.1 eV, has peaks of 9.5 at 2.3 eV, 7.5 at 3.2 eV and 13 at 5.9 eV.", "Light of 589 nm lies above the direct gap, so the index there is the real part of a complex one, which we haven't tested and which can change fast with the wavelength. The mean index doesn't rise from 656 nm to 486, where it is 3.59 and 2.96, so it has no Abbe number.", "Sunlight (AM1.5G) offers 66.6 mA/cm² above the band gap of 0.51 eV, of which a film 500 nm thick on a mirror, with no reflection at its front, absorbs 44.4 by direct transitions. With only the radiative loss of a perfect absorber with that gap, a film's efficiency would be 9.7%. With so indirect a gap a real film also absorbs with a phonon's help, as silicon does, and could be far more efficient.", "Spin–orbit coupling, which is left out, narrows the least direct gap by 0.11 eV, and may move the onsets by as much.", "The onsets share the error of HSE06's gap. In our tests on 27 semiconductors to which it gave under 1 eV, HSE06 missed the measured gap by 0.2 eV on average.", "The remaining notes are on the crystal's structure and ground state.", "The crystal's relaxation moved far from the starting structure.", "In r²SCAN+rVV10, a gap as narrow as this crystal's is often half the real one, or less.", "Spin–orbit coupling takes the ground state's density of states at the Fermi level from 0.00 to 0.04 per eV per atom."]}, "run_times": {"this_property": ["HSE06 single point (12 atoms, 48 k-points): 26 s on 16 vCPUs (AMD EPYC).", "HSE06 single point with band energies (12 atoms, 48 k-points, bands at 4 k-points): 45 s on 16 vCPUs (AMD EPYC).", "r²SCAN+rVV10 single point with independent-particle optics (12 atoms, 112 k-points, 56-point k-mesh for the optics, 147 bands, k·p interpolation between the k-points): 87 s on 4 vCPUs (AMD EPYC).", "r²SCAN+rVV10 single point with independent-particle optics (12 atoms, 112 k-points, 1 k-point for the optics, 29 empty bands): 53 s on 4 vCPUs (AMD EPYC).", "Together these used 28 vCPU-minutes."]}}